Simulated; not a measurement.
{"formula": "AgMgRuF6", "space_group": "P-31c", "property": "orbital make-up of the electronic states", "method": {"name": "r²SCAN, with Löwdin's projections of the states", "program": "our DFT code", "known_error": "In our tests on 61 crystals, our DFT code and VASP agreed within 0.05 eV on a centre and 1 point on a share nine times in ten, but another choice of orbitals often changes a share by 10 to 60% of itself, and typically moves a centre by 0.1 eV, or by 0.3 for an early metal's d and 0.7 for a metal's p."}, "notes": ["Our DFT code projects the states on free atoms' orbitals, made orthogonal by Löwdin's method, and our own script averages over energy, so counts and shares are approximate.", "The remaining notes are on the crystal's structure and ground state.", "r²SCAN can choose the wrong magnetic order, or give one to a crystal that really has none."], "caution": "The crystal's structure or ground state is in some doubt; see the notes after the results.", "structure": {"cell": {"a": 5.303, "c": 10.367}, "sites": [["Ag", "2b", 0, 0, 0], ["Mg", "2c", "1/3", "2/3", 0.25], ["Ru", "2d", "2/3", "1/3", 0.25], ["F", "12i", 0.0013, 0.3579, 0.1488]], "relaxed_in": "r²SCAN", "starting_structure": "a calculated one from the Alexandria database"}, "values": {"filled_shells": null, "shares_of_the_band_edges_percent": null}, "ground_state": {"method": "r²SCAN", "program": "our DFT code", "energy_above_hull_meV_per_atom": 64, "magnetic_order": "ferromagnetic", "kind_of_order_is_decided_in_this_method": false}, "notes_on_the_results": {"notes": ["A run for this analysis departs from the ground state's: the gap between the same k-points is 0.11 eV in place of 0.78. So one of the two isn't converged, or they are in different states. For that reason its figures, which follow, don't count as the crystal's values. Filled states per atom, of the shells that this analysis covers, with their centre, and in brackets their mean energies around the 10% and the 90% mark: Ag 4d, 9.9 electrons at −2.07 eV (−3.15 to −1.57); Ru 4d, 6.7 electrons at −2.19 eV (−7.32 to −0.02); F 2p, 5.7 electrons at −5.87 eV (−7.32 to −4.34). Energies are from the valence-band top, and states are counted down to −12 eV. A shell may have gaps between its marks, and a little weight in a distant band can pull either one far out.", "A run for this analysis departs from the ground state's: the gap between the same k-points is 0.11 eV in place of 0.78. So one of the two isn't converged, or they are in different states. For that reason its figures, which follow, don't count as the crystal's values. States within 0.3 eV of the valence-band top: 81% Ru 4d, 16% F 2p and 2% Ag 4d. The highest filled state itself is 82% Ru 4d and 16% F 2p. States within 0.3 eV of the conduction-band bottom: 78% Ru 4d, 18% F 2p and 3% Ag 4d. The lowest empty state itself is 76% Ru 4d, 18% F 2p and 4% Ag 4d. The analysis covers only Ag 4d, Ru 4d and F 2p, so any other shell, such as the s of Ag, Mg and Ru, counts among the other orbitals, however large its part. The other spin's edge lies 0.33 eV below the top and 1.38 eV above the bottom. The top and the bottom have the same spin.", "The remaining notes are on the crystal's structure and ground state.", "The magnetic order is undecided, since the lowest states are too close to rank with confidence.", "The gap depends on the order: in r²SCAN and on the same k-points, another state, with opposed spins and no net moment, has a gap that is 0.07 eV wider.", "Without a U, the gap in r²SCAN of a compound with moments on an open d shell can be several times too narrow.", "The ground state leaves out spin–orbit coupling, which is strong on Ru, and can change or remove the moments, and with them the order and any gap."]}, "run_times": {"this_property": ["Our DFT code, r²SCAN single point with density of states, 2 runs (18 atoms, 864-point k-mesh for the density of states, spin-polarised): 38 s (147 k-points) and 51 s (324 k-points) on 16 vCPUs (AMD EPYC)."]}}